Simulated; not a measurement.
{"formula": "CaLa2HfO6", "space_group": "R3", "property": "relaxed structure and formation energy", "method": {"name": "r²SCAN", "program": "dft", "known_error": "On oxides and halides in our tests, it missed measured formation enthalpies by 0.07 eV per atom and volumes by 1% on average. Its competing phases and elements may have used one too. Put on one zero, their energies agreed within 0.13 meV per atom in nine of ten, but about one magnetic run in fifty ended in another state."}, "notes": ["A learned potential took the relaxation's first steps, and DFT finished it. No distortion of lower symmetry was looked for, except any that an order of spins or orbitals brings, so the crystal may be unstable against one.", "The values with spin–orbit coupling rest on a further run, with no atom moved. All the others leave it out.", "The hull is built from a list of measured and predicted phases of these elements, in the same method. Most of those were relaxed by a learned potential and then loosely by DFT, which in a few left the potential's cell as it was.", "In our tests the cohesive energies of 22 transition metals missed by 0.4 eV per atom on average, and a compound carries its elements' errors in proportion.", "A label such as La1 counts that element's sites, in the structure's order.", "The gap in r²SCAN is typically 20 to 30% too narrow, by our tests."], "caution": "Some of these results are doubtful; see the notes after them.", "values": {"formation_energy_eV_per_atom": -3.658, "energy_above_hull_meV_per_atom": 27, "cohesive_energy_eV_per_atom": 6.99, "band_gap_eV": 5.09, "gap_is_direct": false, "least_direct_gap_eV": 5.16, "density_g_per_cm3": 6.63, "volume_Å3_per_atom": 14.84, "magnetic_order": "none", "formation_energy_with_spin_orbit_eV_per_atom": -3.657, "band_gap_with_spin_orbit_eV": 5.08, "least_direct_gap_with_spin_orbit_eV": 5.14, "dimensions_of_bonding": 3, "is_polar": true, "nearest_neighbours_Å": {"Hf–O": 2.06, "Ca–O": 2.28, "La–O": 2.35}, "neighbours": {"Ca": "6 O (3 at 2.28 and 3 at 2.37 Å) [CaO₆ octahedron, angles 84 to 101°]", "La1": "6 O (3 at 2.35 and 3 at 2.63 Å) [3 more O at 3.51 Å]", "La2": "6 O (3 at 2.41 and 3 at 2.54 Å)", "Hf": "6 O (3 at 2.06 and 3 at 2.13 Å) [HfO₆ octahedron, angles 83 to 99°]", "O1": "1 Hf at 2.13 Å, 1 Ca at 2.28 Å and 2 La at 2.35 and 2.54 Å", "O2": "1 Hf at 2.06 Å, 1 Ca at 2.37 Å and 2 La at 2.41 and 2.63 Å"}, "shortest_distances_of_other_pairs_Å": {"La–Hf": 3.33, "Ca–La": 3.4}, "lowest_mixture_of_other_formulas": [{"formula": "La2Hf2O7", "space_group": "Fd-3m", "share_of_atoms": 0.55, "formation_energy_eV_per_atom": -3.848, "structure_is_from": "the Materials Project"}, {"formula": "La2O3", "space_group": "P-3m1", "share_of_atoms": 0.25, "formation_energy_eV_per_atom": -3.683, "structure_is_from": "the Materials Project"}, {"formula": "CaO", "space_group": "Fm-3m", "share_of_atoms": 0.2, "formation_energy_eV_per_atom": -3.219, "structure_is_from": "the Materials Project"}], "energy_above_that_mixture_meV_per_atom": 23}, "structure": {"cell": {"a": 5.916, "c": 14.684}, "sites": [["Ca", "3a", 0, 0, 0], ["La", "3a", 0, 0, 0.2313], ["La", "3a", 0, 0, 0.73], ["Hf", "3a", 0, 0, 0.5034], ["O", "9b", 0.0325, 0.7429, 0.597], ["O", "9b", 0.0631, 0.3349, 0.1027]], "relaxed_in": "r²SCAN", "before_relaxation": {"source": "a calculated one from the Alexandria database", "space_group": "R3", "cell": {"a": 5.934, "c": 14.917}, "sites": [["Ca", "3a", 0, 0, 0], ["La", "3a", 0, 0, 0.2284], ["La", "3a", 0, 0, 0.7278], ["Hf", "3a", 0, 0, 0.5043], ["O", "9b", 0.0277, 0.7408, 0.5981], ["O", "9b", 0.0599, 0.3347, 0.1049]]}}, "notes_on_the_results": {"notes": ["Through its 6 O, Ca shares a face with 1 La, edges with 3 La, and corners with 3 La and 6 Hf. Through its 6 O, La1 shares a face with 1 Ca, edges with 3 Hf, and corners with 3 Ca and 6 La (La–O–La 113 to 118°). Through its 6 O, La2 shares a face with 1 Hf, edges with 3 Ca, and corners with 6 La (La–O–La 113 to 118°) and 3 Hf. Through its 6 O, Hf shares a face with 1 La, edges with 3 La, and corners with 6 Ca and 3 La.", "The formation energy is relative to fcc Ca, double hcp La, hcp Hf and O₂ molecules.", "The crystal lies 27 meV per atom above another structure of this formula, one from OQMD in space group P2_1/c. That structure has a formation energy of −3.685 eV per atom and 14.5 Å³ per atom, and is listed with 20 atoms in its primitive cell. On its own mesh of k-points, that structure's gap is 5.0 eV in r²SCAN.", "No moments survive from a start with parallel spins.", "The band gap is indirect, from a point near k = (0.48, −0.42, 0.34) to Γ. The least direct gap lies at a point near k = (0.5, −0.45, 0.02). Here k is in the reciprocal axes of the conventional cell."]}, "run_times": {"relaxation_and_ground_state": ["The learned potential PET-MAD, first guess at the structure, which DFT may not use (10 atoms): 25 s on 4 vCPUs (AMD EPYC).", "r²SCAN single point, 3 runs (10 atoms): from 9 s (50 k-points) to 18 s (320 k-points) on 4 vCPUs (AMD EPYC), summing to 39 s.", "r²SCAN relaxation (10 atoms, 4×4×4 k-mesh, 7 steps): 16 s on 4 vCPUs (AMD EPYC).", "r²SCAN single point with band energies, 3 runs (10 atoms, 4×4×4 k-mesh): from 12 s (bands at 30 k-points) to 20 s (bands at 81 k-points) on 4 vCPUs (AMD EPYC), summing to 47 s.", "r²SCAN+SOC single point with band energies (10 atoms, 50 k-points, bands at 11 k-points): 18 s on 16 vCPUs (AMD EPYC).", "Together these used 13 vCPU-minutes."]}}